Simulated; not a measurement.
{"formula": "AlAs", "space_group": "F-43m", "property": "an insulator's quasiparticle gap, as photoemission measures it", "method": {"name": "G₀W₀, starting from the crystal as relaxed in r²SCAN", "program": "dft", "settings": {"start": "HSE06"}, "as_run": ["G₀W₀ from HSE06, by the DFT code, on the structure that r²SCAN relaxed in the DFT code, with the screening's full dependence on frequency and without spin–orbit coupling or phonons."], "by_quantity": ["band gap, least direct gap: G₀W₀ from HSE06"], "in_general": "One step of many-body perturbation theory corrects a starting functional's band edges for screened exchange and correlation. Excitons, phonons and spin–orbit coupling, which usually lower absorption edges, are left out. Started from r²SCAN it averaged 0.1 eV above 24 simple solids' measured gaps, and started from HSE06 0.3, scattering by 0.2. From r²SCAN, shallow filled d levels left gaps too narrow, by 1.4 eV in CuCl and 0.5 in ZnO, probably partly because our basis is incomplete. The DFT code calculates the quasiparticle levels. Our own scripts extrapolate them in plane waves and k-points, interpolate the corrections onto the crystal's denser bands, and for heavy atoms may estimate spin–orbit coupling from its effect in r²SCAN."}, "notes": ["G₀W₀ from HSE06, by the DFT code, on the structure that r²SCAN relaxed in the DFT code, with the screening's full dependence on frequency and without spin–orbit coupling or phonons."], "structure": {"cell": {"a": 5.678}, "sites": [["Al", "4a", 0, 0, 0], ["As", "4c", 0.25, 0.25, 0.25]], "relaxed_in": "r²SCAN", "starting_structure": "a measured one from the Crystallography Open Database"}, "values": {"band_gap_by_G₀W₀_from_HSE06_in_eV": 2.58, "least_direct_gap_by_G₀W₀_from_HSE06_in_eV": 3.32, "excess_of_the_least_direct_gap_over_the_band_gap_by_G₀W₀_from_HSE06_in_eV": 0.74}, "notes_on_the_results": {"notes": ["Band gap by G₀W₀: 2.58 eV, indirect, from Γ to X. The least direct gap is 3.32 eV, at Γ.", "In HSE06, G₀W₀'s two edge states lie 2.09 eV apart. With bare exact exchange in place of HSE06's exchange and correlation they would lie 6.9 eV apart, so screening takes back 4.3 eV. The quasiparticles' weights Z are 0.79 at the top and 0.81 at the bottom.", "Convergence: 512 k-points, with the screening and the empty bands cut off at 100 eV, give an unconverged 2.35 eV. Extrapolating the mesh, from 128 and 512 points, changes that by +0.01 eV. Extrapolating the basis, by runs with harder PAW files and cutoffs of up to 600 eV on a coarser mesh, from r²SCAN, changes it by +0.23 eV. The numerical error is about ±0.05 eV, mostly from the basis.", "Spin–orbit coupling narrows r²SCAN's gap by 0.10 eV."], "on_the_method": {"caveats": ["The numerical error is about ±0.05 eV, mostly from the basis."], "uncertainty_of_the_calculation": {"band gap": "0.05 eV"}}}, "run_times": {"this_calculation": ["G₀W₀@HSE06 quasiparticle energies with their ground state, 3 runs (2 atoms, 113 bands, 100 eV screening cutoff): from 16 s (4×4×4 k-mesh) to 3.3 min (8×8×8 k-mesh) on 4 vCPUs (Intel Xeon), summing to 4.1 min.", "G₀W₀@r²SCAN quasiparticle energies with their ground state, 4 runs (2 atoms, 2×2×2 k-mesh): from 2 s (113 bands, 100 eV screening cutoff) to 1.7 min (1,541 bands, 600 eV screening cutoff) on 4 vCPUs (Intel Xeon), summing to 3.0 min.", "r²SCAN single point with band energies, 2 runs (2 atoms, 6×6×6 k-mesh): 1 s (bands at 9 k-points) and 2 s (bands at 16 k-points) on 4 vCPUs (Intel Xeon).", "r²SCAN+SOC single point with band energies (2 atoms, 6×6×6 k-mesh, with a search for the band edges over many further k-points): 5 s on 4 vCPUs (Intel Xeon).", "Together these used 29 vCPU-minutes."]}}